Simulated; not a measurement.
{"formula": "Zn2MnSbO6", "space_group": "P2_1/m", "property": "magnetic ground state among collinear orders", "method": {"name": "r²SCAN+U (U = 1.7 eV on Mn)", "program": "dft", "known_error": "On oxides and halides with a U in our tests, it told rightly whether a magnet has a net moment or is an antiferromagnet in 158 of 184, missed measured ordered moments by 0.3 μB on average, and gave an order to 10 of 11 that really have none. Its competing phases and elements may have used any of our builds. Put on one zero, their energies agreed within 0.13 meV per atom in nine of ten, but about one magnetic run in fifty ended in another state."}, "notes": ["The moments are spins alone, and a site's is that within a sphere whose radius is about 0.4 of its atom's shortest bond.", "A label such as O2 counts that element's sites, in the structure's order.", "The values with spin–orbit coupling rest on a further run, with no atom moved and the spins started along c. All the others leave it out.", "In our tests on oxides, the gap in r²SCAN with a U missed measured ones by 0.5 eV on average, and was about as often too wide as too narrow."], "caution": "Some of these results are doubtful; see the notes after them.", "structure": {"cell": {"a": 5.25, "b": 7.557, "c": 5.279, "beta": 93.97}, "sites": [["Zn", "2e", 0.0156, 0.25, 0.5403], ["Zn", "2e", 0.5545, 0.25, 0.0217], ["Mn", "2a", 0, 0, 0], ["Sb", "2d", 0.5, 0, 0.5], ["O", "2e", 0.4123, 0.25, 0.6286], ["O", "2e", 0.9196, 0.25, 0.8988], ["O", "4f", 0.1931, 0.5714, 0.6547], ["O", "4f", 0.3219, 0.0634, 0.169]], "relaxed_in": "r²SCAN+U (U = 1.7 eV on Mn)", "starting_structure": "a calculated one from the Alexandria database"}, "values": {"magnetic_order": "antiferromagnetic", "kind_of_order_is_decided_in_this_method": true, "net_moment_μB_per_formula_unit": 0.0, "site_moments_μB": {"Mn": [3.37, -3.37], "O2": [0.04, -0.04]}, "with_spin_orbit": {"sizes_of_spin_moments_μB": {"Mn": 3.37}}, "without_it_on_the_same_k_points": {"sizes_of_spin_moments_μB": {"Mn": 3.37}}, "list_of_orders": [{"order": "the ground state's order (spins opposed in none of the Mn–Mn pairs at 3.78 Å, none at 5.25 Å and all at 5.28 Å)", "energy_meV_per_magnetic_atom": -2.6}, {"order": "spins opposed in none of the Mn–Mn pairs at 3.78 Å, all at 5.25 Å and all at 5.28 Å", "energy_meV_per_magnetic_atom": -1.5}, {"order": "parallel spins", "energy_meV_per_magnetic_atom": 0}, {"order": "spins opposed in none of the Mn–Mn pairs at 3.78 Å, all at 5.25 Å and none at 5.28 Å", "energy_meV_per_magnetic_atom": 1.1}, {"order": "spins opposed in all of the Mn–Mn pairs at 3.78 Å, none at 5.25 Å and all at 5.28 Å", "energy_meV_per_magnetic_atom": 4.8}]}, "ground_state": {"method": "r²SCAN+U", "program": "dft", "energy_above_hull_meV_per_atom": 85}, "notes_on_the_results": {"notes": ["By their coarse meshes of k-points, the list's energies can be several meV off.", "Spins are parallel out to 5.25 Å, and opposed in all of the Mn–Mn pairs at 5.28 Å and in none at 6.47 Å. The spins form alternating (001) layers, 5.3 Å apart. The pairs that O bridges at over 140° are Mn–O–Mn at 3.78 Å (142°), all parallel.", "This is the lowest state found from 13 collinear starts. The list's distances and energies, per Mn, are from rougher runs with fewer k-points, on the structure relaxed from parallel spins. With the full k-points, and relaxed only where that promised a gain, this state lies 2.6 meV per Mn below parallel spins. Relaxing this order promised next to no gain, so its structure is the one to which the parallel start relaxed. The list leaves out further states, from +1.6 up.", "The electrons with a U may settle in several states, and this is the lowest that a search found in this cell."]}}